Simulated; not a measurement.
{"material": "amorphous SiO₂/largely crystalline HfO₂ with an oxide layer of 75% Ba and 25% Ga", "family": "dipole layers between amorphous silica and largely crystalline hafnia", "design": {"dopant": "Ba", "codopant": "Ga", "share": 25}, "added_cations_1e14_per_cm2": {"Ba": 5.44, "Ga": 1.81}, "method": "Learned potentials made this structure. NEP89 quenched the two films, and PET-MAD relaxed them, and then, with every mass set to 25 u, melted the middle of the stack at 5000 K, held it at 3200 K for 4.5 ps, cooled it to 1400 K in 9 ps and then to 100 K, and relaxed it. r²SCAN at 500 eV (PAW, Γ point, dipole correction) then relaxed it for up to 12 steps, towards 0.12 eV/Å. Atoms tagged 0 stayed where the potentials put them, and those tagged 2 moved as one body. The undoped stacks' and crystalline oxides' values were calculated beforehand in the DFT code, with the same PAW files. A threshold shift is the vacuum step of a blank, which is the same stack with a layer of HfO₂, less this stack's.", "check_against_measurements": "This method missed its check: for six elements, differences between mean shifts were 0.32 V off, where 0.25 was allowed and predicting no change gives 0.44. That supports a large change's direction, and not its size. The other quantities are unchecked. No measured shift was compared for Ba. No measured shift was compared for Ga.", "limits": "There is no silicon channel, gate metal or fixed charge, and the layer was put at the interface by hand. The potentials have no explicit long-range electrostatics. PET-MAD's energies favour large dipoles more than r²SCAN's do, so it probably exaggerates differences between layers. The slab's free faces can set its gap. The melt's height is fixed by an assumed volume for each oxide, which the added thickness mostly repeats.", "note": "This is one small glass. Its step scatters from glass to glass by 0.6 to 1.2 V, depending on the layer, so only the mean of many is a prediction. A state's shares are as the DFT code divides it among the atoms, and another division would give other shares.", "zero_of_the_shifts": "The blank only adds HfO₂ to HfO₂, which should shift nothing, yet its vacuum step lies 0.26 ± 0.05 V from that of the stack with no layer, for an unknown cause. So the zero of these shifts is unsure by about that much, and those from the blank were mostly more negative than the measured ones.", "threshold_shift_of_all_cells_V": {"mean": -0.986, "standard_error": 0.088, "cells": 128, "mean_from_the_stack_with_no_layer": -0.721}, "r2SCAN": {"vacuum_step_hafnia_less_silica_eV": -0.4, "slab_gap_eV": 3.538, "highest_filled_state_shares": {"Si": 0.01, "O": 0.95, "Hf": 0.0, "Ba": 0.02, "Ga": 0.01}, "lowest_empty_state_shares": {"Si": 0.04, "O": 0.56, "Hf": 0.03, "Ba": 0.25, "Ga": 0.12}, "threshold_shift_V": -0.972, "largest_force_left_eV_per_angstrom": 0.367, "dopants": {"Ba": {"effective_coordination_number": 5.65, "oxygen_bond_angstrom": 2.712, "share_of_its_oxygens_on_Si": 0.6, "share_of_its_oxygens_on_Hf": 0.44}, "Ga": {"effective_coordination_number": 3.97, "oxygen_bond_angstrom": 1.858, "share_of_its_oxygens_on_Si": 0.43, "share_of_its_oxygens_on_Hf": 0.57}}, "Si_O_Si_bridges": 43, "oxygens_on_one_Si": 11, "O_O_bonds": 0}, "structure_from_the_learned_potentials": {"cell_angstrom": [10.5, 10.5, 29.0], "elements": "Si Si Si O Si O Si O O O O Si Si Si Si O O Si O Si Si O O Si O Si O O Si O O Si O Si O Si Si O Si Si Si O O O O O O O O Si O O O O Si O O O O O O O O O O O O O O O O O O Hf Hf O O O O O O O O O Hf O O O O O O O O Hf O O O Hf O Hf O O Hf O Hf Hf Hf O O O Hf O O Hf Hf O O Hf O O Hf Hf O O O Hf Hf O O Hf Hf O Hf O O O O Hf Hf O O Hf O O O O O O Ba O Ba Ga O Ba O O O Ba Ga Ba Ba", "tags": "10111100011101110101110110100110100001000111000001010100100100000101011121111211211122212221211122121122112222222211222211212111121121211212122111111111111111111", "positions_angstrom": [[1.097, 5.471, 12.767], [4.583, 10.281, 6.0], [4.469, 6.364, 10.296], [0.796, 0.425, 10.336], [9.49, 0.012, 16.397], [8.593, 3.873, 9.896], [7.96, 3.932, 8.385], [3.571, 0.845, 5.242], [2.392, 4.998, 7.504], [5.289, 4.346, 12.82], [5.788, 6.943, 9.531], [6.835, 3.613, 12.814], [2.43, 1.911, 5.759], [2.231, 0.221, 11.107], [4.85, 3.216, 10.306], [3.239, 0.747, 9.874], [4.439, 0.126, 7.603], [3.829, 3.589, 12.951], [9.932, 1.533, 7.258], [9.008, 4.943, 11.043], [9.879, 10.223, 10.574], [4.319, 7.081, 11.739], [4.771, 2.489, 8.78], [2.942, 7.874, 12.197], [4.56, 4.782, 10.129], [3.667, 1.329, 8.404], [3.111, 6.708, 9.536], [2.744, 3.464, 5.33], [8.448, 7.494, 6.556], [9.696, 8.906, 16.594], [2.045, 0.78, 12.588], [3.612, 7.319, 6.287], [1.642, 6.842, 12.032], [7.721, 10.218, 5.818], [0.664, 5.128, 5.638], [2.115, 6.365, 8.335], [6.062, 6.389, 8.025], [1.849, 8.538, 16.324], [2.249, 4.91, 5.879], [8.604, 1.15, 8.112], [9.87, 1.815, 5.654], [3.782, 2.76, 11.516], [10.041, 8.685, 10.106], [8.931, 6.393, 10.286], [9.361, 3.34, 5.317], [0.924, 1.578, 5.189], [7.606, 2.42, 7.927], [9.434, 7.773, 7.834], [8.337, 8.736, 5.516], [9.884, 7.301, 9.314], [4.711, 6.505, 7.165], [4.013, 2.864, 14.412], [7.852, 10.403, 7.431], [0.004, 4.706, 11.734], [9.651, 4.77, 6.06], [9.295, 4.494, 7.633], [0.677, 6.388, 9.042], [6.132, 10.405, 5.473], [3.072, 6.178, 5.23], [7.927, 4.751, 12.239], [4.128, 8.732, 5.7], [7.008, 7.414, 7.25], [8.808, 6.131, 5.726], [6.715, 4.896, 8.015], [2.352, 7.602, 7.296], [3.002, 8.3, 13.73], [8.712, 0.802, 5.075], [9.272, 10.284, 12.051], [2.51, 1.845, 7.386], [8.832, 0.635, 9.636], [6.299, 2.917, 10.889], [2.445, 4.511, 13.011], [8.62, 1.658, 23.852], [3.101, 6.836, 19.777], [8.336, 10.38, 19.733], [7.057, 3.875, 14.506], [1.676, 3.378, 18.227], [8.59, 3.408, 21.897], [1.947, 1.637, 20.09], [5.598, 1.63, 16.374], [0.935, 8.644, 23.925], [4.47, 1.66, 20.271], [9.732, 5.181, 20.292], [4.491, 5.136, 20.21], [4.744, 5.146, 22.382], [8.623, 8.65, 23.861], [8.587, 10.397, 21.905], [9.76, 6.648, 18.133], [5.864, 3.399, 22.085], [3.374, 1.65, 23.864], [8.593, 6.908, 21.896], [4.295, 10.459, 18.293], [0.62, 6.902, 22.096], [3.089, 3.363, 19.818], [1.81, 6.524, 18.068], [1.952, 5.104, 20.167], [3.375, 8.641, 23.852], [7.334, 6.899, 23.478], [1.449, 10.487, 18.22], [10.0, 5.154, 22.383], [9.68, 3.479, 18.302], [4.444, 8.63, 20.208], [7.328, 3.404, 23.478], [3.341, 6.88, 21.904], [8.387, 6.962, 19.685], [2.964, 10.33, 19.773], [10.0, 8.649, 22.395], [3.334, 10.403, 21.907], [3.335, 3.39, 21.898], [3.373, 5.137, 23.858], [10.0, 1.652, 22.39], [0.933, 1.652, 23.92], [0.93, 5.152, 23.916], [7.331, 10.401, 23.486], [5.669, 8.61, 18.459], [8.158, 0.255, 15.479], [0.612, 3.402, 22.099], [2.085, 10.397, 23.495], [6.184, 8.647, 23.909], [0.613, 10.399, 22.112], [8.278, 3.419, 19.782], [5.718, 5.102, 18.506], [6.179, 5.15, 23.907], [9.682, 8.734, 20.006], [8.62, 5.158, 23.848], [0.516, 5.058, 18.74], [5.681, 1.709, 18.617], [6.915, 3.385, 18.238], [7.204, 1.625, 20.026], [2.083, 6.893, 23.488], [0.767, 8.368, 17.935], [1.952, 8.52, 19.703], [4.743, 1.651, 22.388], [7.163, 8.663, 19.902], [6.181, 1.656, 23.911], [0.213, 0.73, 15.606], [4.447, 6.895, 18.246], [4.751, 8.645, 22.385], [0.485, 1.746, 18.663], [5.859, 10.4, 22.101], [5.568, 8.967, 16.336], [2.084, 3.398, 23.486], [5.866, 6.896, 22.087], [7.243, 5.2, 19.949], [2.67, 9.127, 11.198], [9.745, 1.614, 20.255], [6.978, 6.887, 18.084], [0.362, 5.881, 14.128], [3.016, 0.306, 15.747], [7.408, 2.077, 12.876], [6.613, 0.421, 11.331], [6.544, 0.003, 16.25], [9.351, 0.584, 17.946], [0.41, 8.623, 14.083], [6.862, 10.426, 18.154], [4.411, 3.362, 18.326], [5.508, 4.945, 16.42], [9.982, 1.944, 13.374], [5.564, 3.325, 15.492], [3.49, 6.662, 15.75], [8.092, 5.852, 15.904]]}, "structure_after_r2SCAN": {"cell_angstrom": [10.5, 10.5, 29.0], "elements": "Si Si Si O Si O Si O O O O Si Si Si Si O O Si O Si Si O O Si O Si O O Si O O Si O Si O Si Si O Si Si Si O O O O O O O O Si O O O O Si O O O O O O O O O O O O O O O O O O Hf Hf O O O O O O O O O Hf O O O O O O O O Hf O O O Hf O Hf O O Hf O Hf Hf Hf O O O Hf O O Hf Hf O O Hf O O Hf Hf O O O Hf Hf O O Hf Hf O Hf O O O O Hf Hf O O Hf O O O O O O Ba O Ba Ga O Ba O O O Ba Ga Ba Ba", "tags": "10111100011101110101110110100110100001000111000001010100100100000101011121111211211122212221211122121122112222222211222211212111121121211212122111111111111111111", "positions_angstrom": [[0.942, 5.497, 12.596], [4.583, 10.281, 6.0], [4.523, 6.335, 10.28], [0.797, 0.553, 10.377], [8.936, -0.176, 15.808], [8.406, 3.944, 9.932], [7.96, 3.932, 8.385], [3.571, 0.845, 5.242], [2.392, 4.998, 7.504], [5.098, 4.452, 12.695], [5.784, 7.011, 9.506], [6.781, 3.636, 12.593], [2.43, 1.911, 5.759], [2.266, 0.156, 11.017], [4.786, 3.205, 10.281], [3.244, 0.727, 9.833], [4.439, 0.126, 7.603], [3.669, 3.668, 12.747], [9.932, 1.533, 7.258], [8.812, 5.052, 11.036], [9.905, 10.268, 10.517], [4.239, 7.056, 11.7], [4.771, 2.489, 8.78], [2.813, 7.841, 12.014], [4.844, 4.789, 10.026], [3.667, 1.329, 8.404], [3.13, 6.562, 9.537], [2.744, 3.464, 5.33], [8.448, 7.494, 6.556], [9.148, 8.714, 16.005], [2.238, 0.646, 12.526], [3.612, 7.319, 6.287], [1.51, 6.817, 11.815], [7.721, 10.218, 5.818], [0.664, 5.128, 5.638], [2.115, 6.365, 8.335], [6.062, 6.389, 8.025], [1.337, 8.355, 15.901], [2.249, 4.91, 5.879], [8.604, 1.15, 8.112], [9.87, 1.815, 5.654], [3.504, 2.949, 11.269], [10.138, 8.748, 10.039], [8.897, 6.501, 10.272], [9.361, 3.34, 5.317], [0.924, 1.578, 5.189], [7.606, 2.42, 7.927], [9.434, 7.773, 7.834], [8.337, 8.736, 5.516], [9.911, 7.341, 9.305], [4.711, 6.505, 7.165], [3.711, 2.757, 14.08], [7.852, 10.403, 7.431], [-0.194, 4.724, 11.658], [9.651, 4.77, 6.06], [9.295, 4.494, 7.633], [0.675, 6.391, 9.035], [6.132, 10.405, 5.473], [3.072, 6.178, 5.23], [7.614, 5.07, 12.144], [4.128, 8.732, 5.7], [7.008, 7.414, 7.25], [8.808, 6.131, 5.726], [6.715, 4.896, 8.015], [2.352, 7.602, 7.296], [2.786, 8.317, 13.524], [8.712, 0.802, 5.075], [9.359, 10.253, 12.019], [2.51, 1.845, 7.386], [8.843, 0.662, 9.633], [6.084, 2.762, 11.159], [2.251, 4.534, 12.864], [7.999, 1.43, 23.3], [2.482, 6.6, 19.246], [7.766, 10.155, 19.204], [6.735, 3.514, 14.268], [1.094, 3.161, 17.643], [7.969, 3.18, 21.345], [1.338, 1.435, 19.526], [5.134, 1.353, 15.906], [0.314, 8.416, 23.373], [3.847, 1.433, 19.723], [9.132, 4.958, 19.732], [3.874, 4.895, 19.67], [4.124, 4.918, 21.83], [8.003, 8.422, 23.309], [7.966, 10.169, 21.353], [9.151, 6.44, 17.582], [5.243, 3.171, 21.533], [2.753, 1.422, 23.312], [7.972, 6.68, 21.344], [3.731, 10.215, 17.776], [-0.001, 6.674, 21.544], [2.488, 3.142, 19.251], [1.209, 6.304, 17.544], [1.333, 4.863, 19.613], [2.755, 8.413, 23.3], [6.713, 6.671, 22.926], [0.837, 10.249, 17.724], [9.379, 4.926, 21.831], [9.092, 3.247, 17.756], [3.83, 8.406, 19.678], [6.708, 3.176, 22.926], [2.72, 6.652, 21.352], [7.803, 6.737, 19.156], [2.352, 10.113, 19.234], [9.379, 8.421, 21.842], [2.714, 10.175, 21.355], [2.714, 3.162, 21.346], [2.753, 4.909, 23.306], [9.38, 1.424, 21.838], [0.312, 1.424, 23.368], [0.31, 4.924, 23.364], [6.711, 10.173, 22.934], [5.083, 8.371, 17.989], [7.577, -0.046, 14.855], [-0.009, 3.174, 21.547], [1.464, 10.169, 22.943], [5.564, 8.419, 23.357], [-0.008, 10.171, 21.56], [7.7, 3.18, 19.228], [5.152, 4.886, 18.021], [5.558, 4.922, 23.355], [9.097, 8.518, 19.435], [8.0, 4.93, 23.296], [-0.092, 4.835, 18.176], [5.102, 1.467, 18.12], [6.323, 3.143, 17.711], [6.608, 1.391, 19.505], [1.463, 6.665, 22.936], [0.172, 8.156, 17.433], [1.354, 8.29, 19.188], [4.122, 1.423, 21.835], [6.57, 8.438, 19.419], [5.56, 1.428, 23.359], [-0.319, 0.566, 15.099], [3.866, 6.659, 17.752], [4.131, 8.417, 21.833], [-0.099, 1.526, 18.086], [5.238, 10.172, 21.549], [5.07, 8.686, 15.844], [1.463, 3.17, 22.934], [5.245, 6.668, 21.535], [6.657, 4.965, 19.421], [2.561, 9.041, 10.952], [9.149, 1.376, 19.686], [6.389, 6.684, 17.601], [0.277, 5.902, 13.981], [2.689, -0.015, 15.236], [8.059, 2.526, 12.49], [6.936, 0.412, 12.137], [6.044, -0.284, 15.811], [8.732, 0.393, 17.342], [0.058, 8.522, 13.696], [6.303, 10.167, 17.669], [3.836, 3.126, 17.761], [5.041, 4.808, 15.949], [10.458, 2.127, 13.043], [5.188, 3.119, 15.207], [2.846, 6.354, 15.348], [7.377, 5.97, 15.319]]}, "run_times": ["melt and quench of 2 cells with the learned potential PET-MAD, 64 runs (161 atoms): 2,061 to 5,702 s each on 4 vCPUs (AMD EPYC, Intel Xeon).", "r²SCAN relaxation, 128 runs (161 atoms): 118 to 1,322 s each on 16 vCPUs (AMD EPYC, Intel Xeon).", "HSE06 single point, 4 runs (161 atoms): 533 to 965 s each on 16 vCPUs (AMD EPYC, Intel Xeon)."]}